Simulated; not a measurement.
{"material": "amorphous SiO₂/largely crystalline HfO₂ with an oxide layer of 50% In and 50% La, at 10.9×10¹⁴ cations/cm²", "family": "thinner and thicker dipole layers between amorphous silica and largely crystalline hafnia", "design": {"dopant": "In", "codopant": "La", "share": 50, "cations": 12}, "added_cations_1e14_per_cm2": {"In": 5.44, "La": 5.44}, "method": "Learned potentials made this structure. NEP89 quenched the two films, and PET-MAD relaxed them, and then, with every mass set to 25 u, melted the middle of the stack at 5000 K, held it at 3200 K for 4.5 ps, cooled it to 1400 K in 9 ps and then to 100 K, and relaxed it. r²SCAN at 500 eV (PAW, Γ point, dipole correction) then relaxed it for up to 12 steps, towards 0.12 eV/Å. Atoms tagged 0 stayed where the potentials put them, and those tagged 2 moved as one body. The undoped stacks' and crystalline oxides' values were calculated beforehand in the DFT code, with the same PAW files. A threshold shift is the vacuum step of a blank, which is the same stack with a layer of HfO₂, less this stack's. The blank's layer has as many cations as this one. What HSE06 adds to the blank is taken from a blank with eight. No cell was tested for whether bonds still join the silica to the hafnia.", "check_against_measurements": "At this dose the method failed its check. With La, Al and Y, mean shifts from the blank were 0.37 V off, where predicting no shift gives 0.29, though the three came out in the measured order. From the stack with no layer, which wasn't the check's zero, they were 0.20 V off. The measured values were interpolated or scaled from other doses, and the other elements and quantities are unchecked at this one. No measured shift was compared for In. Measured with La alone, in other stacks: −55 mV for each 10¹⁴/cm² (Suarez-Segovia et al., IEEE Electron Device Letters), and −0.35 V from a cap of unknown dose (Sato et al., VLSI Symposium 2008).", "limits": "There is no silicon channel, gate metal or fixed charge, and the layer was put at the interface by hand. The potentials have no explicit long-range electrostatics. PET-MAD's energies favour large dipoles more than r²SCAN's do, so it probably exaggerates differences between layers. The slab's free faces can set its gap. The melt's height is fixed by an assumed volume for each oxide, which the added thickness mostly repeats.", "note": "This is one small glass. Its step scatters from glass to glass by 0.6 to 1.2 V, depending on the layer, so only the mean of many is a prediction. A state's shares are as the DFT code divides it among the atoms, and another division would give other shares.", "zero_of_the_shifts": "The blank only adds HfO₂ to HfO₂, which should shift nothing, yet its vacuum step lies 0.41 ± 0.05 V from that of the stack with no layer, for an unknown cause. So the zero of these shifts is unsure by about that much, and those from the blank were mostly more negative than the measured ones.", "threshold_shift_of_all_cells_V": {"mean": -0.712, "standard_error": 0.066, "cells": 126, "mean_from_the_stack_with_no_layer": -0.309}, "r2SCAN": {"vacuum_step_hafnia_less_silica_eV": -0.403, "slab_gap_eV": 3.517, "highest_filled_state_shares": {"O": 0.96, "Si": 0.0, "Hf": 0.04, "La": 0.0, "In": 0.0}, "lowest_empty_state_shares": {"O": 0.57, "Si": 0.03, "Hf": 0.05, "La": 0.1, "In": 0.25}, "threshold_shift_V": -0.95, "largest_force_left_eV_per_angstrom": 0.299, "dopants": {"In": {"effective_coordination_number": 4.58, "oxygen_bond_angstrom": 2.1, "share_of_its_oxygens_on_Si": 0.52, "share_of_its_oxygens_on_Hf": 0.33}, "La": {"effective_coordination_number": 4.78, "oxygen_bond_angstrom": 2.415, "share_of_its_oxygens_on_Si": 0.65, "share_of_its_oxygens_on_Hf": 0.23}}, "Si_O_Si_bridges": 38, "oxygens_on_one_Si": 20, "O_O_bonds": 0}, "structure_from_the_learned_potentials": {"cell_angstrom": [10.5, 10.5, 31.0], "elements": "O O O O Si Si O Si Si Si Si O O Si O O O O Si O O O Si O O O Si Si O Si Si Si Si O O O O Si O O O Si O Si O O O O Si O O O O O O Si Si O Si O O O O O Si O O O O Si O O Hf O O O O O O O O O O O O O O Hf O Hf O Hf O O Hf O O O O O Hf Hf O Hf O O O O O Hf O Hf Hf Hf O Hf O Hf O Hf O O O O O O Hf Hf Hf O Hf O O O Hf Hf Hf O O O O Hf Hf O O La O O In In In In O O La O La O O La O O O O O La In La O O O O In O", "tags": "111001101011111101001001001001000101011101111011100000110100111010100101112111121122211222112212121121212222222112221212121211122212112121121112111111111111111111111111111111", "positions_angstrom": [[1.384, 3.481, 11.168], [1.419, 4.905, 13.653], [3.399, 8.7, 15.189], [1.158, 9.436, 7.492], [10.282, 9.322, 8.298], [5.811, 6.977, 12.901], [1.335, 9.35, 12.311], [3.871, 9.848, 6.806], [1.007, 2.485, 12.446], [7.702, 5.45, 6.757], [3.99, 0.137, 9.655], [2.635, 7.189, 13.26], [1.305, 6.027, 11.21], [0.208, 9.182, 13.551], [6.543, 5.639, 12.346], [10.266, 2.841, 13.468], [6.388, 6.367, 6.558], [7.044, 7.603, 16.31], [8.786, 3.986, 9.15], [4.925, 8.612, 6.636], [10.201, 4.674, 9.558], [4.45, 1.598, 9.127], [5.206, 7.167, 7.319], [5.705, 2.536, 11.487], [5.641, 7.363, 8.884], [8.546, 9.056, 5.718], [3.597, 9.671, 16.545], [4.771, 2.083, 7.614], [7.656, 3.997, 6.023], [1.211, 4.749, 10.158], [1.164, 9.407, 5.88], [3.706, 4.853, 8.214], [9.131, 0.048, 6.121], [4.87, 4.832, 9.3], [3.899, 6.18, 7.278], [7.996, 3.537, 10.474], [9.299, 10.493, 7.75], [7.313, 2.418, 11.511], [4.944, 6.703, 14.283], [0.821, 10.065, 14.742], [9.624, 7.906, 7.837], [6.201, 8.146, 17.596], [3.758, 0.63, 15.844], [8.859, 3.493, 14.014], [5.207, 9.765, 10.285], [0.422, 7.996, 5.472], [2.736, 0.181, 10.706], [7.368, 8.353, 10.753], [5.832, 8.222, 10.273], [3.931, 3.467, 7.382], [6.352, 2.299, 7.482], [4.395, 0.877, 6.571], [0.125, 0.099, 5.414], [2.744, 9.601, 5.621], [8.211, 3.05, 15.451], [1.129, 10.317, 11.016], [9.46, 7.758, 6.202], [7.823, 0.948, 11.224], [7.792, 2.586, 6.828], [8.871, 6.288, 5.981], [5.006, 7.599, 11.598], [8.949, 5.149, 14.067], [7.052, 7.914, 13.355], [8.246, 1.367, 5.839], [3.397, 7.133, 14.698], [8.867, 2.793, 8.039], [0.494, 1.187, 11.566], [2.251, 5.004, 8.913], [7.91, 5.144, 8.363], [2.254, 5.754, 12.558], [3.472, 9.816, 8.394], [0.243, 9.58, 9.858], [1.969, 2.568, 19.799], [9.295, 9.405, 12.789], [1.526, 9.519, 25.583], [5.63, 6.039, 21.322], [0.465, 9.303, 21.295], [5.871, 4.086, 19.704], [2.394, 9.644, 17.598], [6.769, 6.021, 25.586], [3.468, 9.644, 21.863], [3.828, 1.627, 19.613], [1.841, 7.769, 23.766], [9.584, 9.524, 25.533], [9.58, 6.028, 25.54], [5.905, 8.655, 20.837], [0.514, 2.559, 21.388], [5.621, 0.771, 25.154], [4.371, 4.278, 23.573], [8.213, 6.024, 24.064], [6.197, 0.613, 20.501], [4.342, 7.778, 21.446], [4.371, 0.771, 23.568], [7.096, 4.273, 23.77], [7.139, 5.878, 19.912], [7.096, 0.772, 23.77], [3.168, 5.974, 21.944], [4.327, 6.031, 25.531], [8.407, 5.95, 21.882], [4.862, 3.826, 16.422], [5.625, 4.273, 25.158], [4.462, 0.958, 21.454], [7.095, 7.773, 23.772], [4.579, 4.285, 21.414], [1.844, 0.771, 23.766], [9.623, 0.772, 23.58], [9.583, 2.522, 25.535], [6.77, 9.523, 25.586], [1.841, 4.275, 23.76], [2.959, 9.52, 24.05], [4.328, 9.524, 25.523], [10.07, 0.725, 21.406], [1.389, 9.122, 19.434], [0.378, 0.771, 25.161], [9.622, 4.275, 23.581], [5.62, 7.772, 25.158], [0.448, 4.228, 16.342], [0.379, 4.272, 25.162], [5.869, 6.921, 18.569], [0.376, 7.77, 25.164], [2.086, 2.537, 17.75], [1.525, 6.017, 25.584], [8.548, 9.492, 21.919], [1.526, 2.524, 25.577], [1.133, 0.692, 19.806], [3.15, 2.546, 21.882], [7.203, 2.422, 20.244], [2.961, 6.022, 24.053], [8.211, 9.523, 24.062], [4.328, 2.523, 25.522], [9.783, 4.192, 21.493], [6.77, 2.522, 25.582], [0.45, 7.268, 19.652], [0.484, 5.908, 21.79], [8.213, 2.522, 24.06], [9.735, 7.591, 21.421], [2.96, 2.524, 24.048], [5.75, 2.648, 21.744], [8.51, 2.481, 21.955], [9.623, 7.769, 23.58], [0.602, 4.409, 19.588], [1.877, 5.95, 20.341], [7.48, 9.596, 20.179], [4.37, 7.771, 23.57], [8.833, 10.454, 16.088], [2.589, 3.641, 15.612], [8.721, 0.847, 19.942], [8.437, 4.157, 20.014], [5.192, 4.452, 11.208], [0.327, 5.951, 15.104], [4.741, 2.936, 18.259], [8.949, 8.538, 16.96], [10.476, 7.586, 13.866], [2.946, 7.701, 19.928], [0.518, 0.673, 16.795], [10.364, 9.476, 18.19], [8.833, 6.924, 12.216], [8.318, 7.626, 19.947], [3.19, 4.37, 19.858], [3.619, 0.164, 13.5], [4.964, 9.115, 17.186], [5.871, 0.168, 13.803], [2.29, 2.136, 13.394], [7.902, 5.342, 17.922], [3.593, 4.954, 12.295], [6.899, 1.028, 16.078], [7.311, 9.935, 12.469], [6.829, 5.178, 16.023], [7.736, 2.998, 12.972], [10.033, 6.82, 16.791], [2.708, 6.127, 15.719], [6.662, 2.026, 18.172], [9.933, 5.049, 17.97], [7.244, 9.31, 18.147]]}, "structure_after_r2SCAN": {"cell_angstrom": [10.5, 10.5, 31.0], "elements": "O O O O Si Si O Si Si Si Si O O Si O O O O Si O O O Si O O O Si Si O Si Si Si Si O O O O Si O O O Si O Si O O O O Si O O O O O O Si Si O Si O O O O O Si O O O O Si O O Hf O O O O O O O O O O O O O O Hf O Hf O Hf O O Hf O O O O O Hf Hf O Hf O O O O O Hf O Hf Hf Hf O Hf O Hf O Hf O O O O O O Hf Hf Hf O Hf O O O Hf Hf Hf O O O O Hf Hf O O La O O In In In In O O La O La O O La O O O O O La In La O O O O In O", "tags": "111001101011111101001001001001000101011101111011100000110100111010100101112111121122211222112212121121212222222112221212121211122212112121121112111111111111111111111111111111", "positions_angstrom": [[1.405, 3.385, 11.035], [1.571, 4.814, 13.538], [3.602, 8.67, 14.91], [1.158, 9.436, 7.492], [10.282, 9.322, 8.298], [5.971, 6.908, 12.797], [1.509, 9.23, 12.206], [3.871, 9.848, 6.806], [1.15, 2.373, 12.313], [7.702, 5.45, 6.757], [4.043, 0.123, 9.629], [2.756, 7.105, 13.097], [1.245, 5.971, 11.182], [0.361, 9.091, 13.425], [6.634, 5.552, 12.203], [10.471, 2.715, 13.384], [6.388, 6.367, 6.558], [6.822, 7.34, 16.174], [8.786, 3.986, 9.15], [4.925, 8.612, 6.636], [10.194, 4.672, 9.539], [4.45, 1.598, 9.127], [5.206, 7.167, 7.319], [5.797, 2.436, 11.504], [5.641, 7.363, 8.884], [8.546, 9.056, 5.718], [3.734, 9.62, 16.292], [4.771, 2.083, 7.614], [7.656, 3.997, 6.023], [1.21, 4.707, 10.122], [1.164, 9.407, 5.88], [3.706, 4.853, 8.214], [9.131, 0.048, 6.121], [4.931, 4.82, 9.228], [3.899, 6.18, 7.278], [8.004, 3.542, 10.482], [9.299, 10.493, 7.75], [7.407, 2.307, 11.454], [5.044, 6.561, 14.113], [0.929, 10.054, 14.558], [9.624, 7.906, 7.837], [6.133, 7.992, 17.48], [4.208, 0.515, 15.621], [9.066, 3.352, 13.9], [5.276, 9.77, 10.24], [0.422, 7.996, 5.472], [2.805, 0.16, 10.675], [7.466, 8.327, 10.623], [5.909, 8.23, 10.231], [3.931, 3.467, 7.382], [6.352, 2.299, 7.482], [4.395, 0.877, 6.571], [0.125, 0.099, 5.414], [2.744, 9.601, 5.621], [8.517, 2.933, 15.37], [1.211, 10.224, 10.966], [9.46, 7.758, 6.202], [7.938, 0.895, 10.989], [7.792, 2.586, 6.828], [8.871, 6.288, 5.981], [5.135, 7.631, 11.579], [9.086, 4.993, 13.797], [7.253, 7.771, 13.266], [8.246, 1.367, 5.839], [3.523, 7.079, 14.527], [8.867, 2.793, 8.039], [0.558, 1.084, 11.487], [2.251, 5.004, 8.913], [7.91, 5.144, 8.363], [2.334, 5.685, 12.424], [3.472, 9.816, 8.394], [0.285, 9.509, 9.836], [2.158, 2.288, 19.37], [9.496, 9.268, 12.56], [1.756, 9.233, 25.08], [5.86, 5.778, 21.031], [0.704, 9.024, 20.806], [6.12, 3.885, 19.361], [2.394, 9.635, 17.154], [6.999, 5.735, 25.082], [3.602, 9.356, 21.337], [3.996, 1.336, 19.108], [2.071, 7.482, 23.263], [9.814, 9.238, 25.03], [9.81, 5.742, 25.037], [6.15, 8.694, 20.923], [0.751, 2.261, 20.973], [5.851, 0.485, 24.651], [4.601, 3.992, 23.07], [8.443, 5.738, 23.56], [6.357, 0.421, 19.852], [4.614, 7.52, 20.89], [4.601, 0.485, 23.064], [7.327, 3.987, 23.267], [7.327, 5.662, 19.614], [7.326, 0.486, 23.266], [3.382, 5.704, 21.416], [4.557, 5.745, 25.028], [8.642, 5.64, 21.352], [4.972, 3.694, 16.061], [5.855, 3.986, 24.654], [4.689, 0.621, 20.945], [7.325, 7.487, 23.269], [4.786, 4.0, 20.977], [2.074, 0.485, 23.262], [9.853, 0.486, 23.076], [9.813, 2.236, 25.031], [7.0, 9.237, 25.082], [2.072, 3.989, 23.257], [3.189, 9.234, 23.546], [4.558, 9.238, 25.019], [10.286, 0.436, 20.926], [1.555, 8.845, 18.949], [0.608, 0.484, 24.657], [9.852, 3.989, 23.077], [5.851, 7.486, 24.655], [0.582, 4.116, 16.129], [0.609, 3.985, 24.658], [5.871, 6.992, 18.719], [0.606, 7.484, 24.661], [2.134, 2.244, 17.32], [1.755, 5.731, 25.081], [8.841, 9.254, 21.454], [1.756, 2.238, 25.074], [1.242, 0.442, 19.301], [3.381, 2.256, 21.375], [7.412, 2.172, 19.796], [3.192, 5.736, 23.549], [8.441, 9.237, 23.558], [4.558, 2.237, 25.018], [10.066, 3.914, 21.006], [7.0, 2.236, 25.078], [0.627, 6.974, 19.167], [0.719, 5.656, 21.312], [8.443, 2.236, 23.557], [9.978, 7.338, 20.933], [3.19, 2.238, 23.544], [5.955, 2.336, 21.282], [8.727, 2.257, 21.449], [9.854, 7.483, 23.076], [0.844, 4.116, 19.172], [2.097, 5.685, 19.826], [7.628, 9.37, 19.838], [4.6, 7.485, 23.066], [8.792, 10.144, 15.693], [2.688, 3.463, 15.386], [8.903, 0.578, 19.485], [8.762, 3.877, 19.438], [5.308, 4.342, 11.103], [0.542, 5.895, 15.014], [4.948, 2.777, 17.901], [8.882, 8.293, 16.662], [10.621, 7.509, 13.777], [3.12, 7.453, 19.411], [0.382, 0.544, 16.617], [10.424, 9.143, 17.807], [9.028, 6.774, 12.111], [8.478, 7.43, 19.525], [3.455, 4.08, 19.325], [3.866, 0.081, 13.234], [4.819, 8.862, 17.185], [6.075, 0.034, 13.48], [2.482, 2.034, 13.176], [7.773, 5.208, 17.62], [3.602, 4.89, 11.955], [6.994, 0.927, 15.668], [7.556, 9.828, 12.241], [6.929, 5.046, 15.629], [7.901, 2.72, 12.952], [9.798, 6.506, 16.476], [2.79, 6.155, 15.599], [6.87, 1.933, 17.723], [9.846, 4.712, 17.663], [7.253, 9.155, 17.821]]}, "run_times": ["melt and quench of 2 cells with the learned potential PET-MAD, 64 runs (174 atoms): 2,218 to 4,965 s each on 4 vCPUs (AMD EPYC, Intel Xeon).", "r²SCAN relaxation, 128 runs (174 atoms): 149 to 1,180 s each on 16 vCPUs (AMD EPYC, Intel Xeon).", "HSE06 single point, 4 runs (174 atoms): 470 to 795 s each on 16 vCPUs (AMD EPYC, Intel Xeon)."]}